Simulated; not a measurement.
{"formula": "Ag2SnF6", "space_group": "P4_2/mnm", "property": "electronic permittivity and Born charges", "method": {"name": "HSE06 perturbation theory, with the ions held, on the structure from r²SCAN", "program": "dft", "known_error": "In our tests of HSE06 on 19 crystals without moments, the electronic permittivity was typically 2% from the measured one, and at worst 35% too low."}, "notes": ["The indices and the reflectance, at normal incidence, hold well below the gap and above the vibrations, and the polarisability is by Clausius and Mossotti's relation. A single permittivity is a mean over directions, and the single index and the reflectance follow from the mean electronic permittivity. The principal indices are listed lowest first, and the birefringence is their spread.", "Tensors have x along a and y in the plane of a and b, and a Born tensor is that of the atom at its site's listed position, with a row for each direction of the field. An element's sites are numbered in the structure's order.", "The values leave out spin–orbit coupling.", "The remaining notes are on the crystal's structure and ground state.", "r²SCAN puts Cu's and Ag's filled d levels too high, so such a compound's gap is typically 1 to 2 eV too narrow, and can close."], "caution": "Some of these results are doubtful; see the notes after them.", "structure": {"cell": {"a": 5.289, "c": 10.532}, "sites": [["Ag", "4e", 0, 0, 0.3382], ["Sn", "2a", 0, 0, 0], ["F", "4f", 0.2639, 0.2639, 0], ["F", "8j", 0.3186, 0.3186, 0.3628]], "relaxed_in": "r²SCAN", "starting_structure": "a calculated one from the Alexandria database"}, "values": {"electronic_permittivity": 2.29, "refractive_index": 1.51, "principal_refractive_indices": [1.508, 1.508, 1.527], "birefringence": 0.019, "reflectance_below_the_gap": 0.042, "electronic_polarisability_Å3_per_formula_unit": 10.6, "electronic_permittivity_tensor": [[2.27, 0, 0], [0, 2.27, 0], [0, 0, 2.33]], "born_charges_e": [{"site": "Ag", "mean": 1.36, "tensor": [[1.32, 0.11, 0], [0.11, 1.32, 0], [0, 0, 1.44]]}, {"site": "Sn", "mean": 3.82, "tensor": [[3.77, 0.18, 0], [0.18, 3.77, 0], [0, 0, 3.92]]}, {"site": "F1", "mean": -1.08, "tensor": [[-1.17, -0.52, 0], [-0.52, -1.17, 0], [0, 0, -0.89]]}, {"site": "F2", "mean": -1.1, "tensor": [[-1.02, -0.34, -0.18], [-0.34, -1.02, -0.18], [-0.15, -0.15, -1.25]]}]}, "ground_state": {"method": "r²SCAN", "program": "dft", "energy_above_hull_meV_per_atom": 9, "magnetic_order": "none"}, "notes_on_the_results": {"notes": ["The structure's stability wasn't tested in HSE06. In r²SCAN a vibration at Γ is imaginary, at 32i cm⁻¹.", "The remaining notes are on the crystal's structure and ground state.", "The crystal lies 9 meV per atom above another structure of this formula, one from our own calculations in space group C2/m."]}, "run_times": {"this_property": ["HSE06 single point (18 atoms, 16 k-points): 19 s on 16 vCPUs (Intel Xeon).", "HSE06 DFPT permittivity and Born charges with their ground state (18 atoms, 16 k-points, further k-points of its own for the field's response): 2.1 min on 16 vCPUs (Intel Xeon).", "Together these used 39 vCPU-minutes."]}}